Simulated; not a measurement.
{"formula": "Ti5Zn2C3", "space_group": "R-3m", "property": "plasma frequency and Fermi velocity", "method": {"name": "r²SCAN", "program": "The DFT code and BoltzTraP2 26.3.1", "known_error": "In our tests on 28 metals, its plasma frequencies missed the measured ones by 13% in the median and were mostly too high, most of all in the magnets Fe and FeSn, at 1.7 and 2.6 times the measured."}, "notes": ["BoltzTraP2 interpolated the bands from 450 irreducible k-points. The sums over the Fermi surface are at 300 K, without spin–orbit coupling. The plasma frequency is Drude's, unscreened. All electrons are taken to have one mean free path λ, which isn't calculated. Correlations that make electrons heavier are left out."], "values": {"plasma_frequency_eV": 3.77, "rms_fermi_velocity_1e5_m_per_s": 4.27, "resistivity_times_mean_free_path_1e-16_ohm_m2": 15.5, "lowest_plasma_frequency_eV": 1.5, "highest_plasma_frequency_eV": 4.5, "resistivity_times_mean_free_path_along_best_axis_1e-16_ohm_m2": 11.1, "resistivity_times_mean_free_path_along_worst_axis_1e-16_ohm_m2": 72.9}, "structure": {"cell": {"a": 3.056, "c": 48.248}, "sites": [["Ti", "3a", 0, 0, 0], ["Ti", "6c", 0, 0, 0.1906], ["Ti", "6c", 0, 0, 0.284], ["Zn", "6c", 0, 0, 0.0962], ["C", "3b", 0, 0, 0.5], ["C", "6c", 0, 0, 0.3603]], "relaxed_in": "r²SCAN", "starting_structure": "a calculated one, made by putting other elements into a structure from the Materials Project or the Crystallography Open Database and relaxing it with the learned potential PET-OMat"}, "ground_state": {"method": "r²SCAN", "program": "dft", "energy_above_hull_meV_per_atom": 44, "magnetic_order": "none"}, "notes_on_the_results": {"notes": ["The plasma frequency is 4.50 eV in the ab plane and 1.50 along c, with a root mean square of 3.77. On their own k-mesh, these sums have 0.39 states per eV and atom at the Fermi level.", "The resistivity times λ is 11.1 × 10⁻¹⁶ Ω m² in the ab plane and 72.9 along c, with a harmonic mean of 15.5."]}, "run_times": {"this_property": ["r²SCAN single point with band energies (10 atoms, 338 k-points, bands at 65 k-points): 14 s on 4 vCPUs (AMD EPYC).", "r²SCAN single point with band energies, 4 runs (10 atoms, 338 k-points): from 8 s (bands at 169 k-points) to 23 s (bands at 450 k-points) on 16 vCPUs, summing to 56 s.", "BoltzTraP2, band interpolation and Boltzmann transport, 3 runs (10 atoms, 4 bands): from 3 s (65 irreducible k-points) to 4 s (450 irreducible k-points) on 4 vCPUs (Intel Xeon), summing to 11 s.", "Together these used 17 vCPU-minutes."]}}